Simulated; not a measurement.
{"material": "amorphous Si₉₃Zr₇ oxide", "family": "silicate glasses and oxynitrides", "design": {"base": "Si", "second": "Zr", "second_percent": 7, "third": null, "third_percent": 0, "fourth": null, "fourth_percent": 0, "nitrogen": 0}, "nominal_atomic_percent": {"O": 66.67, "Si": 31.0, "Zr": 2.33}, "method": "One cell of this glass, which learned potentials quenched from the melt and DFT then relaxed. One cell's values scatter about the glass's. Springs kept the hot anions from pairing. So fast a quench leaves more disorder than a real glass has, and the composition may really crystallise or unmix. VASP then calculated the cells in r²SCAN+rVV10 at one k-point, without spin. A cell counts as relaxed if no force is over 0.15 eV/Å. A learned potential proposes how the ions follow a strain or a field, and directions in which it slides are pinned. That can leave one cell's modulus a fifth too high. The moduli are Voigt's averages, an upper bound. Neighbours are counted within 1.32 times the cation's usual distance to its three nearest anions, and their means are over the cations. The mean bond length averages each kind of bond's median. The formation energy is from the elements' crystals and molecules, whose runs had their own cutoff and k-meshes, with no correction. The electrons' responses are plain r²SCAN's. The spectrum is of independent electrons on a finer mesh, with the empty bands raised by HSE06's shift. Tauc's line is fitted where α is 30,000 to 100,000 per cm, and no gap is given where it ends well below the cells' lowest transitions. The index is at 633 nm, from ε∞ in a finite field, with that spectrum's dispersion.", "check_against_measurements": {"summary": "Against measurements on dense films and bulk glasses of oxides and oxynitrides, this method's mean error, and its root-mean-square error in a change, were: density 1% low and 5% (45 cases); Young's modulus 18% low and 21% (29 cases); index 1% high and 3% (34 cases); dielectric constant κ 3% low and 37% (76 cases); Tauc gap 13% low and 23% (31 cases, and 1 with no value). Over amorphous materials of all sorts, they were 1% high and 2% for 50 bond lengths, and 1% high and 13% for 53 coordination numbers. No formation energy or thermal conductivity was compared.", "properties": {"density": {"bar": "met", "least_change_taken_as_resolved": "12%"}, "Young's modulus": {"bar": "missed, with an error in a change of 21% (23% among films), against a bar of 11% and 64% for predicting no change", "least_change_taken_as_resolved": "26%"}, "refractive index": {"bar": "missed, with an error in a change of 4.1% among films, against a bar of 3.5% and 19% for predicting no change", "least_change_taken_as_resolved": "7%"}, "dielectric constant κ": {"bar": "missed, with an error in a change of 37% (45% among films), against a bar of 15% and 90% for predicting no change", "least_change_taken_as_resolved": "57%"}, "Tauc gap": {"bar": "missed, with an error in a change of 23%, against a bar of 9% and 39% for predicting no change", "least_change_taken_as_resolved": "26%"}, "mean bond length": {"bar": "missed, with an error in a change of 2.7% among films, against a bar of 2% and 22% for predicting no change", "least_change_taken_as_resolved": "4%"}, "mean coordination number": {"bar": "missed, with an error in a change of 13% (15% among films), against a bar of 10% and 69% for predicting no change", "least_change_taken_as_resolved": "17%"}}}, "atoms_in_the_cell": {"O": 66, "Si": 31, "Zr": 2}, "density_g_per_cm3": 2.41, "youngs_modulus_gpa": 74.893, "mean_coordination": 4.061, "mean_bond_length_angstrom": 1.652, "formation_energy_ev_per_atom": -2.999, "static_dielectric_constant": 4.272, "refractive_index": 1.506, "tauc_gap_ev": 5.536, "bulk_modulus_gpa": 44.62, "shear_modulus_gpa": 30.687, "electronic_dielectric_constant": 2.241, "hse06_gap_between_levels_at_gamma_ev": 5.619, "failures": [], "structure_from_the_learned_potential": {"cubic_cell_side_angstrom": 11.331, "positions_angstrom": {"O": [[9.025, 9.983, 6.058], [8.416, 1.01, 6.546], [8.15, 9.627, 10.986], [0.984, 4.312, 11.05], [2.664, 8.463, 4.165], [4.092, 0.155, 6.516], [4.898, 9.357, 3.017], [3.458, 0.927, 9.082], [5.358, 2.378, 9.855], [2.199, 11.241, 11.192], [8.534, 6.559, 2.834], [3.572, 5.085, 10.959], [0.585, 4.157, 5.272], [2.053, 2.222, 6.542], [3.595, 1.34, 2.195], [2.95, 2.552, 11.329], [9.755, 5.297, 9.117], [4.586, 5.954, 1.937], [6.542, 10.596, 1.428], [0.142, 10.851, 1.568], [8.919, 0.258, 1.376], [7.382, 9.964, 3.897], [5.247, 4.885, 5.931], [0.988, 1.47, 9.377], [2.266, 3.644, 2.214], [3.943, 2.092, 4.772], [2.369, 7.078, 0.562], [7.942, 7.834, 5.177], [4.928, 3.427, 1.448], [2.542, 7.981, 9.356], [10.446, 0.35, 7.966], [3.139, 11.006, 4.041], [4.83, 7.367, 11.082], [10.366, 0.418, 10.665], [1.964, 8.697, 6.752], [9.62, 4.422, 1.56], [0.873, 9.062, 11.199], [4.657, 5.991, 8.207], [0.399, 3.995, 7.823], [3.77, 7.019, 6.027], [5.635, 0.485, 3.602], [6.02, 4.264, 3.557], [6.803, 8.31, 9.075], [6.984, 2.978, 5.785], [2.714, 4.754, 6.723], [9.203, 3.608, 7.092], [10.109, 6.235, 4.962], [7.738, 5.34, 5.118], [7.259, 0.758, 10.661], [1.761, 10.404, 8.715], [4.51, 2.548, 7.376], [9.088, 6.488, 0.135], [0.361, 5.429, 2.993], [2.907, 3.57, 9.089], [7.029, 5.139, 1.252], [4.235, 9.389, 8.057], [5.949, 0.114, 8.441], [10.999, 2.049, 1.445], [2.509, 9.63, 1.87], [10.046, 2.674, 9.345], [1.23, 6.654, 5.272], [9.38, 7.936, 9.333], [6.305, 9.817, 6.329], [7.416, 2.324, 8.443], [8.404, 10.302, 8.502], [0.222, 6.801, 10.218]], "Si": [[9.11, 11.07, 7.266], [10.446, 0.641, 0.969], [8.206, 9.035, 9.485], [3.43, 2.794, 1.533], [3.603, 1.735, 6.307], [2.094, 0.36, 9.661], [1.473, 7.679, 10.685], [4.082, 5.59, 6.736], [5.222, 10.601, 7.278], [8.605, 6.52, 4.466], [6.526, 1.358, 9.368], [6.491, 4.356, 5.084], [1.437, 3.762, 6.595], [0.224, 5.6, 4.561], [2.391, 7.689, 5.525], [2.542, 9.15, 8.16], [3.308, 9.6, 3.261], [7.744, 10.993, 0.431], [2.473, 3.938, 10.611], [4.089, 0.935, 3.656], [1.429, 10.221, 0.852], [8.593, 5.626, 1.464], [7.651, 9.402, 5.386], [6.145, 10.414, 2.971], [10.198, 3.947, 8.344], [4.041, 2.433, 8.934], [10.733, 1.223, 9.321], [9.93, 6.596, 10.078], [3.839, 6.368, 0.563], [5.681, 4.713, 2.05], [8.005, 2.522, 6.948]], "Zr": [[5.002, 7.627, 9.19], [0.28, 3.953, 1.603]]}}, "structure_relaxed_by_dft": {"cubic_cell_side_angstrom": 11.326, "positions_angstrom": {"O": [[9.028, 9.971, 6.059], [8.412, 1.003, 6.54], [8.151, 9.626, 10.988], [0.971, 4.314, 11.035], [2.667, 8.453, 4.17], [4.098, 0.157, 6.513], [4.9, 9.351, 3.03], [3.466, 0.941, 9.073], [5.361, 2.396, 9.854], [2.216, 11.239, 11.19], [8.53, 6.56, 2.83], [3.562, 5.083, 10.949], [0.587, 4.148, 5.265], [2.051, 2.216, 6.545], [3.591, 1.337, 2.191], [2.939, 2.549, 11.308], [9.743, 5.297, 9.109], [4.578, 5.937, 1.936], [6.536, 10.603, 1.433], [0.162, 10.855, 1.574], [8.922, 0.261, 1.381], [7.381, 9.961, 3.903], [5.234, 4.881, 5.913], [0.993, 1.486, 9.382], [2.27, 3.646, 2.198], [3.938, 2.098, 4.769], [2.358, 7.067, 0.566], [7.933, 7.823, 5.177], [4.927, 3.417, 1.422], [2.545, 7.979, 9.353], [10.45, 0.353, 7.962], [3.132, 11.001, 4.041], [4.816, 7.375, 11.081], [10.373, 0.412, 10.663], [1.959, 8.699, 6.754], [9.622, 4.429, 1.554], [0.882, 9.063, 11.19], [4.655, 5.971, 8.215], [0.396, 3.996, 7.821], [3.764, 7.019, 6.042], [5.627, 0.486, 3.61], [6.002, 4.233, 3.546], [6.795, 8.315, 9.076], [6.972, 2.968, 5.78], [2.71, 4.75, 6.72], [9.197, 3.602, 7.087], [10.096, 6.211, 4.958], [7.721, 5.327, 5.097], [7.26, 0.761, 10.664], [1.768, 10.413, 8.716], [4.52, 2.555, 7.365], [9.08, 6.49, 0.129], [0.376, 5.436, 2.993], [2.905, 3.577, 9.072], [7.03, 5.13, 1.254], [4.233, 9.387, 8.054], [5.946, 0.111, 8.451], [11.002, 2.053, 1.44], [2.523, 9.617, 1.867], [10.037, 2.672, 9.345], [1.218, 6.654, 5.284], [9.375, 7.937, 9.321], [6.306, 9.806, 6.335], [7.417, 2.315, 8.438], [8.403, 10.304, 8.503], [0.219, 6.802, 10.207]], "Si": [[9.114, 11.063, 7.263], [10.45, 0.638, 0.972], [8.202, 9.038, 9.484], [3.43, 2.784, 1.515], [3.605, 1.737, 6.306], [2.105, 0.377, 9.662], [1.472, 7.674, 10.679], [4.08, 5.581, 6.738], [5.225, 10.596, 7.282], [8.594, 6.512, 4.463], [6.522, 1.362, 9.372], [6.476, 4.339, 5.072], [1.435, 3.755, 6.595], [0.224, 5.596, 4.564], [2.383, 7.685, 5.532], [2.54, 9.155, 8.16], [3.307, 9.591, 3.266], [7.743, 10.992, 0.439], [2.461, 3.94, 10.592], [4.08, 0.938, 3.656], [1.444, 10.217, 0.852], [8.587, 5.632, 1.46], [7.651, 9.393, 5.39], [6.144, 10.412, 2.977], [10.187, 3.944, 8.342], [4.049, 2.448, 8.924], [10.735, 1.223, 9.32], [9.923, 6.597, 10.067], [3.831, 6.361, 0.565], [5.678, 4.697, 2.041], [7.997, 2.516, 6.939]], "Zr": [[4.996, 7.619, 9.185], [0.284, 3.957, 1.602]]}}, "run_times": ["melt and quench on the learned potential PET-MAD-S 1.6, 4 runs (99 atoms): 3,084 to 6,735 s each on 4 vCPUs (AMD EPYC, Intel Xeon).", "r²SCAN+rVV10 relaxation in VASP, 6 runs (99 to 102 atoms): 263 to 1,087 s each on 16 vCPUs (AMD EPYC, Intel Xeon).", "r²SCAN response to a field in VASP, 4 runs (99 to 102 atoms): 866 to 1,600 s each on 16 vCPUs (AMD EPYC, Intel Xeon).", "r²SCAN response to a field in VASP (again, by damped steps, as the Born charges had missed their sum rule), 3 runs (99 to 102 atoms): 1,029 to 1,509 s each on 16 vCPUs (AMD EPYC, Intel Xeon).", "r²SCAN+rVV10 force constants in VASP, 4 runs (99 to 102 atoms): 433 to 646 s each on 16 vCPUs (AMD EPYC, Intel Xeon).", "r²SCAN+rVV10 elastic constants in VASP, 6 runs (99 to 102 atoms): 667 to 1,423 s each on 16 vCPUs (AMD EPYC, Intel Xeon).", "HSE06 levels in VASP, 4 runs (99 to 102 atoms): 161 to 194 s each on 16 vCPUs (AMD EPYC, Intel Xeon).", "r²SCAN optical spectrum in VASP, 4 runs (99 to 102 atoms): 420 to 1,074 s each on 16 vCPUs (AMD EPYC, Intel Xeon).", "melt and quench on the learned potential PET-MAD-S 1.6 (with VASP's single points, to correct its pressure), 2 runs (102 atoms): 6,903 to 7,584 s each on 4 vCPUs (AMD EPYC)."]}